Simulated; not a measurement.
{"material": "amorphous La₅₄Si₄₆ oxynitride with 23% N", "family": "amorphous high-κ oxides", "design": {"base": "La", "second": "Si", "second_percent": 46, "third": null, "third_percent": 0, "fourth": null, "fourth_percent": 0, "nitrogen": 23}, "nominal_atomic_percent": {"La": 21.16, "N": 13.99, "O": 46.82, "Si": 18.03}, "method": "One cell of this glass, which learned potentials quenched from the melt and DFT then relaxed. One cell's values scatter about the glass's. Springs kept the hot anions from pairing. So fast a quench leaves more disorder than a real glass has, and the composition may really crystallise or unmix. VASP then calculated the cells in r²SCAN+rVV10 at one k-point, without spin. A cell counts as relaxed if no force is over 0.15 eV/Å. A learned potential proposes how the ions follow a strain or a field, and directions in which it slides are pinned. That can leave one cell's modulus a fifth too high. The moduli are Voigt's averages, an upper bound. Neighbours are counted within 1.32 times the cation's usual distance to its three nearest anions, and their means are over the cations. The mean bond length averages each kind of bond's median. The formation energy is from the elements' crystals and molecules, whose runs had their own cutoff and k-meshes, with no correction. The electrons' responses are plain r²SCAN's. The spectrum is of independent electrons on a finer mesh, with the empty bands raised by HSE06's shift. Tauc's line is fitted where α is 30,000 to 200,000 per cm, and no gap is given where it ends well below the cells' lowest transitions. The index is at 633 nm, from ε∞ in a finite field, with that spectrum's dispersion.", "check_against_measurements": {"summary": "Against measurements on dense films and bulk glasses of oxides and oxynitrides, this method's mean error, and its root-mean-square error in a change, were: density 1% low and 5% (45 cases); Young's modulus 18% low and 21% (29 cases); index 1% high and 3% (34 cases); dielectric constant κ 3% low and 37% (76 cases); Tauc gap 13% low and 23% (31 cases, and 1 with no value). Over amorphous materials of all sorts, they were 1% high and 2% for 50 bond lengths, and 1% high and 13% for 53 coordination numbers. No formation energy or thermal conductivity was compared.", "properties": {"density": {"bar": "met", "least_change_taken_as_resolved": "12%"}, "Young's modulus": {"bar": "missed, with an error in a change of 21% (23% among films), against a bar of 11% and 64% for predicting no change", "least_change_taken_as_resolved": "26%"}, "refractive index": {"bar": "missed, with an error in a change of 4.1% among films, against a bar of 3.5% and 19% for predicting no change", "least_change_taken_as_resolved": "7%"}, "dielectric constant κ": {"bar": "missed, with an error in a change of 37% (45% among films), against a bar of 15% and 90% for predicting no change", "least_change_taken_as_resolved": "57%"}, "Tauc gap": {"bar": "missed, with an error in a change of 23%, against a bar of 9% and 39% for predicting no change", "least_change_taken_as_resolved": "26%"}, "mean bond length": {"bar": "missed, with an error in a change of 2.7% among films, against a bar of 2% and 22% for predicting no change", "least_change_taken_as_resolved": "4%"}, "mean coordination number": {"bar": "missed, with an error in a change of 13% (15% among films), against a bar of 10% and 69% for predicting no change", "least_change_taken_as_resolved": "17%"}}}, "atoms_in_the_cell": {"La": 22, "N": 14, "O": 48, "Si": 18}, "density_g_per_cm3": 5.048, "youngs_modulus_gpa": 86.421, "mean_coordination": 5.675, "mean_bond_length_angstrom": 2.26, "formation_energy_ev_per_atom": -2.999, "static_dielectric_constant": 17.74, "refractive_index": 1.985, "tauc_gap_ev": 4.205, "bulk_modulus_gpa": 80.856, "shear_modulus_gpa": 32.689, "electronic_dielectric_constant": 3.821, "hse06_gap_between_levels_at_gamma_ev": 4.41, "failures": [], "structure_from_the_learned_potential": {"cubic_cell_side_angstrom": 11.45, "positions_angstrom": {"La": [[8.779, 0.835, 4.737], [8.488, 5.907, 6.381], [7.157, 9.467, 0.2], [1.61, 5.97, 7.574], [3.13, 8.894, 0.076], [9.816, 11.363, 8.861], [11.207, 3.446, 3.378], [9.122, 1.52, 1.238], [3.816, 0.119, 5.686], [3.06, 1.359, 1.94], [5.811, 6.488, 9.447], [3.09, 4.578, 3.737], [6.809, 2.437, 7.551], [1.177, 2.354, 6.761], [11.285, 9.209, 5.75], [7.294, 9.743, 6.29], [8.612, 4.881, 11.357], [6.392, 6.791, 2.367], [0.808, 3.836, 11.299], [11.429, 7.079, 1.82], [3.678, 2.36, 9.638], [4.694, 7.651, 5.836]], "N": [[4.431, 2.783, 6.048], [3.542, 9.275, 4.352], [8.911, 2.941, 3.817], [4.801, 2.87, 3.231], [1.369, 7.43, 4.579], [5.02, 9.918, 7.112], [1.809, 1.619, 4.518], [7.052, 4.176, 2.06], [5.478, 4.424, 8.145], [2.568, 0.757, 7.793], [1.87, 1.706, 11.034], [5.269, 2.334, 0.514], [10.713, 9.308, 2.283], [1.448, 10.883, 0.993]], "O": [[6.86, 7.43, 6.518], [6.129, 9.221, 4.2], [9.359, 9.061, 7.477], [3.181, 9.963, 9.28], [3.798, 6.865, 3.408], [3.732, 5.464, 6.108], [6.983, 6.763, 0.14], [8.189, 8.437, 2.169], [8.489, 11.038, 2.496], [10.479, 6.403, 11.282], [2.061, 5.84, 1.261], [5.892, 1.453, 9.466], [11.089, 0.297, 5.632], [4.56, 11.35, 3.167], [7.253, 0.331, 0.001], [10.669, 0.681, 11.167], [6.662, 3.826, 4.94], [10.597, 1.972, 8.163], [5.041, 9.092, 1.78], [1.126, 5.891, 9.753], [11.349, 4.348, 7.577], [8.275, 0.37, 7.177], [0.969, 8.116, 11.145], [9.158, 9.608, 4.54], [1.314, 9.764, 7.371], [7.958, 5.735, 4.002], [4.105, 6.778, 11.24], [1.062, 4.774, 5.2], [10.844, 6.739, 6.124], [8.332, 6.846, 8.811], [10.2, 3.929, 9.911], [3.176, 4.326, 10.819], [2.762, 3.893, 7.859], [5.48, 9.005, 9.858], [10.868, 1.049, 3.151], [8.865, 9.276, 9.989], [6.304, 1.218, 5.158], [10.273, 3.699, 1.229], [0.827, 10.965, 9.653], [8.732, 3.845, 7.643], [10.852, 7.706, 8.995], [4.011, 7.658, 8.206], [1.796, 3.327, 2.146], [10.761, 5.817, 3.631], [1.055, 10.543, 3.787], [1.903, 8.641, 2.264], [7.793, 2.728, 10.839], [4.556, 4.869, 1.547]], "Si": [[7.742, 4.133, 3.641], [6.506, 1.718, 10.96], [0.851, 0.375, 11.129], [0.143, 7.049, 10.279], [3.429, 5.466, 0.46], [4.222, 4.174, 7.036], [9.269, 8.165, 8.864], [1.972, 10.796, 8.443], [0.534, 0.587, 4.264], [0.786, 9.991, 2.24], [5.533, 3.452, 1.775], [2.656, 8.041, 3.665], [9.135, 9.577, 2.878], [10.181, 3.543, 8.361], [4.497, 9.231, 8.536], [5.522, 2.622, 4.746], [4.857, 9.77, 3.305], [0.276, 6.179, 4.87]]}}, "structure_relaxed_by_dft": {"cubic_cell_side_angstrom": 11.418, "positions_angstrom": {"La": [[8.749, 0.826, 4.732], [8.501, 5.907, 6.351], [7.173, 9.404, 0.194], [1.579, 5.999, 7.567], [3.142, 8.842, 0.074], [9.711, 11.386, 8.931], [11.184, 3.432, 3.368], [9.066, 1.543, 1.249], [3.754, 0.088, 5.664], [3.041, 1.356, 1.914], [5.807, 6.464, 9.37], [3.098, 4.549, 3.733], [6.776, 2.424, 7.515], [1.143, 2.379, 6.736], [11.248, 9.192, 5.714], [7.257, 9.71, 6.318], [8.581, 4.883, 11.299], [6.352, 6.764, 2.348], [0.79, 3.815, 11.276], [11.394, 7.064, 1.831], [3.661, 2.356, 9.581], [4.662, 7.641, 5.849]], "N": [[4.396, 2.794, 6.024], [3.553, 9.245, 4.332], [8.906, 2.946, 3.882], [4.783, 2.837, 3.209], [1.375, 7.402, 4.544], [4.984, 9.91, 7.105], [1.773, 1.68, 4.505], [7.072, 4.108, 2.042], [5.413, 4.394, 8.167], [2.536, 0.777, 7.758], [1.87, 1.69, 10.981], [5.284, 2.288, 0.492], [10.717, 9.287, 2.346], [1.461, 10.844, 0.971]], "O": [[6.808, 7.381, 6.594], [6.134, 9.176, 4.202], [9.344, 9.015, 7.435], [3.152, 9.98, 9.29], [3.831, 6.835, 3.402], [3.708, 5.474, 6.106], [6.974, 6.753, 0.128], [8.206, 8.379, 2.161], [8.458, 10.995, 2.471], [10.457, 6.396, 11.252], [2.071, 5.834, 1.305], [5.845, 1.392, 9.398], [11.053, 0.301, 5.605], [4.558, 11.319, 3.153], [7.301, 0.305, 11.328], [10.634, 0.713, 11.172], [6.619, 3.824, 4.913], [10.528, 1.982, 8.118], [5.06, 9.062, 1.77], [1.162, 5.869, 9.757], [11.272, 4.378, 7.52], [8.212, 0.376, 7.196], [0.974, 8.114, 11.131], [9.106, 9.588, 4.548], [1.375, 9.715, 7.305], [7.907, 5.736, 3.991], [4.116, 6.743, 11.225], [1.064, 4.748, 5.175], [10.834, 6.737, 6.11], [8.361, 6.797, 8.798], [10.179, 3.94, 9.877], [3.155, 4.283, 10.824], [2.713, 3.899, 7.842], [5.457, 9.01, 9.854], [10.829, 1.038, 3.117], [8.876, 9.223, 9.962], [6.289, 1.212, 5.156], [10.233, 3.71, 1.236], [0.765, 10.941, 9.593], [8.666, 3.865, 7.624], [10.883, 7.673, 8.941], [3.954, 7.657, 8.224], [1.788, 3.313, 2.128], [10.709, 5.796, 3.628], [1.132, 10.555, 3.77], [1.921, 8.616, 2.252], [7.769, 2.715, 10.714], [4.565, 4.828, 1.552]], "Si": [[7.723, 4.122, 3.639], [6.499, 1.682, 10.875], [0.843, 0.363, 11.086], [0.169, 7.035, 10.262], [3.425, 5.44, 0.48], [4.177, 4.169, 7.026], [9.292, 8.123, 8.825], [1.942, 10.776, 8.408], [0.535, 0.606, 4.242], [0.816, 9.969, 2.239], [5.537, 3.406, 1.76], [2.67, 8.008, 3.646], [9.119, 9.542, 2.882], [10.127, 3.559, 8.324], [4.463, 9.234, 8.54], [5.489, 2.606, 4.732], [4.871, 9.738, 3.298], [0.286, 6.161, 4.848]]}}, "run_times": ["melt and quench on the learned potential PET-MAD-S 1.6 (with VASP's single points, to correct its pressure), 6 runs (97 to 102 atoms): 6,552 to 9,487 s each on 4 vCPUs (AMD EPYC).", "r²SCAN+rVV10 relaxation in VASP, 6 runs (97 to 102 atoms): 438 to 2,401 s each on 16 vCPUs (AMD EPYC, Intel Xeon).", "r²SCAN response to a field in VASP, 4 runs (97 to 102 atoms): 2,039 to 3,754 s each on 16 vCPUs (AMD EPYC).", "r²SCAN+rVV10 force constants in VASP, 4 runs (97 to 102 atoms): 909 to 1,262 s each on 16 vCPUs (AMD EPYC).", "r²SCAN+rVV10 elastic constants in VASP, 6 runs (97 to 102 atoms): 1,062 to 1,956 s each on 16 vCPUs (AMD EPYC, Intel Xeon).", "HSE06 levels in VASP, 4 runs (97 to 102 atoms): 428 to 556 s each on 16 vCPUs (AMD EPYC).", "r²SCAN optical spectrum in VASP, 4 runs (97 to 102 atoms): 970 to 1,294 s each on 16 vCPUs (AMD EPYC, Intel Xeon)."]}